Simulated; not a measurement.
{"formula": "Cu2C5NH4SBr", "space_group": "Pc", "property": "spin–orbit splittings at the band edges", "method": {"name": "r²SCAN with spin–orbit coupling", "program": "dft", "known_error": "In our tests on 11 semiconductors with no atom heavier than tellurium, r²SCAN's split-off energies were typically 5% under the measured ones (in Carrier and Wei, arXiv:cond-mat/0403409), while its gaps are usually too narrow, and its spin splittings have had only one test against measurement (Sakano et al., arXiv:1205.3005)."}, "notes": ["The bands, and so the gap, were made self-consistent with spin–orbit coupling, with no atom moved.", "Coordinates of k are in the reciprocal axes of the conventional cell.", "The remaining notes are on the crystal's structure and ground state.", "r²SCAN binds monovalent Cu in halides too weakly against divalent Cu and the metal, by 0.3 to 0.5 eV for each Cu atom in our tests against measurement. So it makes the real CuCl, CuBr and CuI unstable, and halides with less Cu too stable.", "r²SCAN puts Cu's and Ag's filled d levels too high, so such a compound's gap is typically 0.6 to 1.1 eV too narrow, and can close."], "values": {"r²SCAN_gap_without_the_coupling_eV": 1.64, "r²SCAN_gap_with_the_coupling_eV": 1.63, "valence_top_at": "near k = (0, 0.21, 0)", "conduction_bottom_at": "zone-boundary point k = (0.5, 0.5, 0)", "valence_spin_splitting_meV": 18, "valence_spin_splitting_coefficient_α_eV_Å": 0.06, "conduction_spin_splitting_meV": 0, "conduction_spin_splitting_coefficient_α_eV_Å": "under 0.05"}, "structure": {"cell": {"a": 3.937, "b": 7.891, "c": 11.72, "beta": 94.22}, "sites": [["N", "2a", 0, 0.2384, 0], ["H", "2a", 0.173, 0.3768, 0.3935], ["H", "2a", 0.2015, 0.315, 0.8509], ["H", "2a", 0.7372, 0.4905, 0.2074], ["H", "2a", 0.7903, 0.1913, 0.1537], ["Cu", "2a", 0.0133, 0.0076, 0.4692], ["Cu", "2a", 0.4612, 0.1301, 0.6661], ["C", "2a", 0.084, 0.4689, 0.453], ["C", "2a", 0.1012, 0.3596, 0.9293], ["C", "2a", 0.8431, 0.4577, 0.1276], ["C", "2a", 0.8717, 0.2898, 0.0976], ["C", "2a", 0.9552, 0.417, 0.5552], ["S", "2a", 0.946, 0.2024, 0.5991], ["Br", "2a", 0.4595, 0.0547, 0.328]], "relaxed_in": "r²SCAN", "starting_structure": "a measured one from the Crystallography Open Database"}, "ground_state": {"method": "r²SCAN", "program": "dft", "energy_above_hull_meV_per_atom": 233, "magnetic_order": "none"}, "notes_on_the_results": {"notes": ["Without the coupling, neither edge is a threefold level that lies clear of the other bands, so no split-off energy is given.", "Spins at the valence edge: the band's two branches lie 18 meV apart. The edge lies 0.166 Å⁻¹ from Γ, where time reversal makes them meet, and 8.4 meV higher than the band there. Near Γ they part by 2αk, with a linear coefficient α of 0.06 eV Å roughly across [1 0 0] and next to nothing along it. The spins mix Rashba's pattern with Dresselhaus's. Their component along any one axis makes up at most 51% of their squared length, with each direction of k weighted by its splitting squared. Rashba's pattern makes up 69% of the spins' squared length, with the same weights.", "Spins at the conduction edge: the band's two branches lie within 1 meV of each other. Near the zone-boundary point k = (0.5, 0.5, 0) they have no splitting that is linear in k, or one with a coefficient under 0.05 eV Å. The fit gives about 0.026, which is too small to be resolved here."]}, "run_times": {"this_property": ["r²SCAN+SOC single point with band energies (28 atoms, 24 k-points, with a search for the band edges over many further k-points): 1.9 min on 16 vCPUs (AMD EPYC)."]}}